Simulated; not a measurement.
{"formula": "Ba3CuU2S9", "space_group": "Cm", "property": "band gap", "method": {"name": "HSE06, without phonons or spin–orbit coupling", "program": "dft", "known_error": "We have no test on such magnets, and in our tests on four magnetic dioxides of actinides HSE06 missed the measured gap by 0.3 eV on average."}, "notes": ["The least direct gap is taken within one spin.", "Spin–orbit coupling, which is left out, splits a partly filled f shell, and may change this gap markedly.", "Coordinates of k are in the reciprocal axes of the conventional cell.", "The remaining notes are on the crystal's structure and ground state.", "A partly filled 5f shell has several states in r²SCAN, and a calculation can end in one that is up to 0.1 eV per atom above the lowest, with another gap and another ranking of the magnetic orders. An order of the 5f electrons can distort a crystal far more here than it really does: in our tests it strained a cubic one by 3.5%.", "The ground state's moments on uranium are the spins alone, without the orbital moments that spin–orbit coupling brings. The real moments on uranium, and their order, may be quite different, or they may vanish.", "r²SCAN puts the filled 5f levels of uranium too high and the empty ones too low, so the real gap may be much wider than r²SCAN's.", "r²SCAN+rVV10 can choose the wrong magnetic order, or give one to a crystal that really has none."], "caution": "The crystal's structure or ground state is in some doubt; see the notes after the results.", "structure": {"cell": {"a": 12.208, "b": 7.106, "c": 8.767, "beta": 92.21}, "sites": [["Ba", "2a", 0, 0, 0], ["Ba", "2a", 0.3155, 0, 0.3358], ["Ba", "2a", 0.657, 0, 0.6665], ["Cu", "2a", 0.6594, 0, 0.1655], ["U", "2a", 0.3325, 0, 0.8551], ["U", "2a", 0.9829, 0, 0.4803], ["S", "2a", 0.1558, 0, 0.6709], ["S", "2a", 0.5235, 0, 0.9809], ["S", "2a", 0.7923, 0, 0.354], ["S", "4b", 0.0568, 0.2545, 0.3142], ["S", "4b", 0.259, 0.2543, 0.0227], ["S", "4b", 0.4063, 0.2499, 0.6669]], "relaxed_in": "r²SCAN+rVV10", "starting_structure": "a calculated one from the Alexandria database"}, "values": {"band_gap_eV": 1.19, "gap_type": "indirect", "valence_top_at": "zone-boundary point k = (0, 0, 0.5)", "conduction_bottom_at": "zone-boundary point k = (0.5, 0.5, −0.5)", "least_direct_gap_eV": 1.34, "least_direct_gap_at": "zone-boundary point k = (0, 0, 0.5)", "band_gap_with_spin_orbit_eV": null}, "ground_state": {"method": "r²SCAN+rVV10", "program": "dft", "energy_above_hull_meV_per_atom": 47, "band_gap_eV": 0.3, "band_gap_with_spin_orbit_eV": 0.23, "magnetic_order": "ferrimagnetic", "kind_of_order_is_decided_in_this_method": false}, "notes_on_the_results": {"notes": ["Both edges belong to the minority spin.", "HSE06 with spin–orbit coupling isn't set up here for magnets. The change that the coupling makes in r²SCAN+rVV10 would leave a gap of 1.12 eV, but what it does to this partly filled shell there needn't hold in HSE06.", "The remaining notes are on the crystal's structure and ground state.", "The crystal's relaxation began in space group P-3m1 with 15 atoms in the primitive cell, and didn't keep that symmetry.", "The magnetic order is undecided, since most of the net moment is that of Cu spins, alone or in chains or layers, on which the other spins' couplings largely cancel, and no order was obtained that differs only in that these alternate.", "Against the structure on which the magnetic orders were first compared, the lowest one's relaxation strains the crystal by up to 2.1% and shifts atoms by up to 0.39 Å."]}, "run_times": {"this_property": ["HSE06 single point with band energies, 2 runs (15 atoms, 18 k-points, bands at 6 k-points, spin-polarised): 6.2 to 9.0 min each on 16 vCPUs (Intel Xeon).", "PBEsol+U single point, 6 runs (15 atoms, 9 k-points, spin-polarised): 42 to 77 s each on 4 vCPUs (Intel Xeon), summing to 6.0 min.", "PBEsol+U search for the lowest filling of the orbitals (15 atoms, 9 k-points, spin-polarised, light settings): 44 s on 4 vCPUs (Intel Xeon).", "Together these used 4.5 vCPU-hours."]}}